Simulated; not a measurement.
{"formula": "K3Ag2MnBr9", "space_group": "P-3m1", "property": "altermagnetism and spin splitting", "method": {"name": "r²SCAN+U+rVV10 (U = 1.7 eV on Mn)", "program": "dft", "known_error": "Its classing of a given order agreed with a second analysis for all 137 antiferromagnets in our tests, so it is as sure as the calculated order and structure."}, "notes": ["The remaining notes are on the crystal's structure and ground state.", "r²SCAN+U+rVV10 can choose the wrong magnetic order, or give one to a crystal that really has none."], "caution": "The crystal's structure or ground state is in some doubt; see the notes after the results.", "values": {"is_altermagnet": false, "largest_spin_moment_within_a_sphere_μB": 4.3}, "structure": {"cell": {"a": 7.479, "c": 9.215}, "sites": [["K", "1a", 0, 0, 0], ["K", "2d", "1/3", "2/3", 0.33], ["Ag", "2d", "1/3", "2/3", 0.8331], ["Mn", "1b", 0, 0, 0.5], ["Br", "3e", 0.5, 0, 0], ["Br", "6i", 0.1637, 0.8363, 0.6619]], "relaxed_in": "r²SCAN+U+rVV10 (U = 1.7 eV on Mn)", "starting_structure": "a calculated one from the Alexandria database"}, "ground_state": {"method": "r²SCAN+U+rVV10", "program": "dft", "energy_above_hull_meV_per_atom": 40, "magnetic_order": "antiferromagnetic"}, "notes_on_the_results": {"notes": ["In the calculated order, spins are parallel out to 7.48 Å, and opposed in all of the Mn–Mn pairs at 9.21 Å and in all at 11.87 Å. The real crystal's pattern can be another.", "It isn't an altermagnet, since a translation takes one spin's atoms to the other's, which makes the two spins' bands the same at every k-point. None of the orders that were searched is one.", "The remaining notes are on the crystal's structure and ground state.", "The ground state's Fermi level lies about 0.6 eV below a gap of about 2.2 eV, with 4 holes between them for every 30 atoms.", "The crystal comes out as a metal with its U, which suits insulators: a U favours moments, and an order of charges or orbitals that would open a gap can be missed."]}}